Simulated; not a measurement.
{"formula": "YCrO4F", "space_group": "C2/m", "property": "spin–orbit splittings at the band edges", "method": {"name": "r²SCAN with spin–orbit coupling", "program": "dft", "known_error": "In our tests on 11 semiconductors with no atom heavier than tellurium, r²SCAN's split-off energies were typically 5% under the measured ones (in Carrier and Wei, arXiv:cond-mat/0403409), while its gaps are usually too narrow, and its spin splittings have had only one test against measurement (Sakano et al., arXiv:1205.3005)."}, "notes": ["The bands, and so the gap, were made self-consistent with spin–orbit coupling, with no atom moved.", "The crystal has an inversion, which with time reversal keeps every level twofold, so no band's spins are split.", "Coordinates of k are in the reciprocal axes of the conventional cell.", "The remaining notes are on the crystal's structure and ground state.", "In a chromate or an alkali metal's vanadate, the gap in r²SCAN can be too wide, as four were by 15 to 23% in our tests."], "structure": {"cell": {"a": 9.204, "b": 7.156, "c": 6.625, "beta": 106.63}, "sites": [["Y", "4i", 0.2046, 0, 0.1053], ["Cr", "4i", 0.3499, 0, 0.7225], ["O", "4i", 0.2594, 0, 0.476], ["O", "4i", 0.4697, 0, 0.2462], ["O", "8j", 0.1983, 0.3185, 0.153], ["F", "4i", 0.0143, 0, 0.8197]], "relaxed_in": "r²SCAN", "starting_structure": "a calculated one from the Alexandria database"}, "values": {"r²SCAN_gap_without_the_coupling_eV": 2.66, "r²SCAN_gap_with_the_coupling_eV": 2.66, "valence_top_at": "Γ", "conduction_bottom_at": "zone-boundary point k = (0, 0, 0.5)", "valence_spin_splitting_meV": 0, "valence_spin_splitting_coefficient_α_eV_Å": 0, "conduction_spin_splitting_meV": 0, "conduction_spin_splitting_coefficient_α_eV_Å": 0}, "ground_state": {"method": "r²SCAN", "program": "dft", "energy_above_hull_meV_per_atom": 4, "magnetic_order": "none"}, "notes_on_the_results": {"notes": ["Without the coupling, neither edge is a threefold level that lies clear of the other bands, so no split-off energy is given."]}, "run_times": {"this_property": ["r²SCAN+SOC single point with band energies (14 atoms, 48 k-points, with a search for the band edges over many further k-points): 14 s on 16 vCPUs (AMD EPYC)."]}}